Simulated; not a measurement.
{"formula": "YMg2Ga", "space_group": "P4/mmm", "property": "plasma frequency and Fermi velocity", "method": {"name": "r²SCAN", "program": "The DFT code and BoltzTraP2 26.3.1", "known_error": "In our tests on 28 metals, its plasma frequencies missed the measured ones by 13% in the median and were mostly too high, most of all in the magnets Fe and FeSn, at 1.7 and 2.6 times the measured."}, "notes": ["BoltzTraP2 interpolated the bands from 210 irreducible k-points. The sums over the Fermi surface are at 300 K, without spin–orbit coupling. The plasma frequency is Drude's, unscreened. All electrons are taken to have one mean free path λ, which isn't calculated. Correlations that make electrons heavier are left out."], "structure": {"cell": {"a": 4.342, "c": 4.737}, "sites": [["Y", "1a", 0, 0, 0], ["Mg", "2e", 0, 0.5, 0.5], ["Ga", "1c", 0.5, 0.5, 0]], "relaxed_in": "r²SCAN", "starting_structure": "a calculated one from the Alexandria database"}, "values": {"plasma_frequency_eV": 4.9, "rms_fermi_velocity_1e5_m_per_s": 6.84, "resistivity_times_mean_free_path_1e-16_ohm_m2": 14.8, "lowest_plasma_frequency_eV": 4.16, "highest_plasma_frequency_eV": 5.24, "resistivity_times_mean_free_path_along_best_axis_1e-16_ohm_m2": 13.1, "resistivity_times_mean_free_path_along_worst_axis_1e-16_ohm_m2": 20.2}, "ground_state": {"method": "r²SCAN", "program": "dft", "energy_above_hull_meV_per_atom": 114, "magnetic_order": "none"}, "notes_on_the_results": {"notes": ["The plasma frequency is 5.24 eV in the ab plane and 4.16 along c, with a root mean square of 4.90. On their own k-mesh, these sums have 0.44 states per eV and atom at the Fermi level.", "The resistivity times λ is 13.1 × 10⁻¹⁶ Ω m² in the ab plane and 20.2 along c, with a harmonic mean of 14.8."]}, "run_times": {"this_property": ["r²SCAN single point with band energies, 3 runs (4 atoms, 490 k-points): from 8 s (bands at 90 k-points) to 11 s (bands at 320 k-points) on 4 vCPUs (Intel Xeon), summing to 27 s.", "BoltzTraP2, band interpolation and Boltzmann transport, 2 runs (4 atoms, 5 bands): 7 s (90 irreducible k-points) and 11 s (210 irreducible k-points) on 4 vCPUs (AMD EPYC).", "Together these used 3.0 vCPU-minutes."]}}